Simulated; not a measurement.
{"formula": "CaOs4Si2", "space_group": "Cmmm", "property": "optical response and colour of a metal", "method": {"name": "r²SCAN", "program": "dft", "known_error": "In our tests on 21 metals, its reflectance near 633 nm missed the measured one by 4 percentage points in the median, but by 19 to 28 in copper, TiN and AuAl₂, and in an earlier test by 38 in VN."}, "notes": ["The spectrum is that of independent particles, without local fields or spin–orbit coupling. The free electrons' damping isn't calculated, but taken as 0.1 eV. The transitions between bands are smeared by 0.1 eV, and their lifetimes, which would smooth peaks and dips, are left out.", "A reflectance is a flat surface's at normal incidence, and the colour is that of its mirror reflection in daylight. They and ε are means over polarisations. The film is free-standing and has that mean ε, and the sunlight is AM1.5G. The sphere is far smaller than the wavelength, and a value for a range is a mean over photon energy.", "The lowest plasmon is taken as the first energy at which ε₁ rises through zero with an ε₂ under 2, or under 5 if that zero is sharp. The strongest peak of energy loss can lie far higher. Over 8 eV ε₁ often grazes zero, so the plasmon can be many eV wide, and another zero could have counted. Its energy hasn't been tested against measurement."], "structure": {"cell": {"a": 3.977, "b": 14.144, "c": 3.952}, "sites": [["Ca", "2a", 0, 0, 0], ["Os", "4i", 0, 0.3083, 0], ["Os", "4j", 0, 0.1877, 0.5], ["Si", "4j", 0, 0.4142, 0.5]], "relaxed_in": "r²SCAN", "starting_structure": "a calculated one from the Alexandria database"}, "values": {"unscreened_plasma_energy_of_free_electrons_eV": 2.29, "least_unscreened_plasma_energy_over_polarisations_eV": 1.08, "polarisation_of_plasmon_and_onset": "along a", "lowest_plasmon_eV": 19.8, "interband_onset_eV": null, "reflectance_percent": {"450 nm": 58, "550 nm": 52, "633 nm": 53, "650 nm": 53}, "permittivity_at_633_nm": {"ε1": 21, "ε2": 23}, "interband_ε2": {"0.5 eV": 1.7, "0.75 eV": 4.3, "1 eV": 13, "1.25 eV": 18, "1.5 eV": 17, "2 eV": 23, "3 eV": 29, "5 eV": 12}, "colour_CIELAB": {"L*": 78, "a*": 1, "b*": -4, "C*": 5}, "sunlight_absorbed_by_an_opaque_piece_percent": 48, "daylight_through_a_10_nm_film_percent": 16, "width_of_hyperbolic_range_eV": 0.17, "absorption_of_a_small_sphere_in_water_um2_per_um3": {"400 to 700 nm": 5.8, "700 to 1350 nm": 1.8}, "mean_interband_ε2_from_800_to_2500_nm": 11}, "ground_state": {"method": "r²SCAN", "program": "dft", "energy_above_hull_meV_per_atom": 0, "magnetic_order": "none"}, "notes_on_the_results": {"notes": ["The free electrons' plasma energy is 2.29 eV (3.1 along a, 1.1 along b and 2.2 along c). The plasmon is given for light polarised along a, where the crystal conducts best. That polarisation's ε₁ first rises through zero at 0.53 eV, but with an ε₂ of 7.4 that is too damped to count as a plasmon. The lowest zero that is sharp, or has little loss, is the plasmon at 19.80 eV.", "Up to 8 eV, the mean ε₂ of the transitions between bands has a local peak of 30 at 2.7 eV. For light polarised along a, the ε₂ of the transitions between bands is already over 1 at 0.3 eV, the lowest energy that is looked at, so no onset is given. A clear window, in which it stays under 1 just above the plasmon, is looked for only where the plasmon lies under 5 eV.", "At 633 nm, depending on the polarisation, it reflects 55% along a, 47% along b and 56% along c, a contrast of 9 points.", "The absorption of a small sphere of it in water has no strong, clear peak between 0.5 and 5 eV, but rises to 44 μm² per μm³ by 5 eV. The sphere's plasmon needs ε₁ near −3.5 and a small ε₂.", "From 0.3 eV, the lowest energy that is looked at, to 0.47 eV the crystal is hyperbolic: ε₁ is negative for one polarisation and positive for another, and in both larger in size than ε₂. The loss matters least at 0.33 eV, where ε is −52 + 27i along a, 10 + 5.3i along b and −6.2 + 14i along c. Its upper end is set by the negative ε₁, and just beyond it ε is −8.6 + 9.6i along a."]}, "run_times": {"this_property": ["r²SCAN single point with independent-particle optics (7 atoms, 512 k-points, 256-point k-mesh for the optics, 101 bands, k·p interpolation between the k-points): 1.9 min on 4 vCPUs (Intel Xeon)."]}}